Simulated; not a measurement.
{"material": "SrZr₀.₅Ti₀.₅O₃/KNbO₃ on SrZr₀.₅Ti₀.₅O₃(001)", "family": "junctions of perovskite oxides", "design": {"substrate": "SrZr0.5Ti0.5O3", "face": "001", "first": "SrZr0.5Ti0.5O3", "second": "KNbO3"}, "junction": "SrZr₀.₅Ti₀.₅O₃/KNbO₃ on SrZr₀.₅Ti₀.₅O₃(001)", "structure": "perovskite", "substrate": "SrZr₀.₅Ti₀.₅O₃", "face": "(001)", "method": {"program": "dft", "version": "0.2.0 for most permittivities and relaxations of superlattices", "settings": "PAW at 520 eV. Each layer is relaxed in r²SCAN as a strained bulk crystal. Its band edges are those of a dielectric-dependent hybrid, which is PBE0 with its share of exact exchange set once to the inverse of the layer's electronic permittivity in r²SCAN. r²SCAN adds the shifts from a finer k-mesh and from spin–orbit coupling. The potentials at the atoms of an r²SCAN superlattice line up the two layers, whose middles are held while the interfaces relax, and the barriers are the mean of its two interfaces'."}, "check_against_measurements": {"summary": "The barrier for holes was compared with five measured junctions (Schafranek et al., 2011; Treske et al., 2015; Baniecki et al., 2017; Kim et al., 2019; Hoffmann et al., 2026), which are too few for a verdict. Two of the five are photoemission values that their authors think 0.3 and 0.4 eV too small, and two more junctions were left out since laboratories disagree. Its mean error was 0.58 eV in a value, more than the measured values' mean size of 0.34 eV, and 0.43 eV in a change between two junctions, which beats predicting no change (0.73 eV) only through one of the five. Two barriers calculated as 1.1 eV were measured as 0.16 and 0.30 eV, and one calculated as −0.54 eV as 0.15 eV. HSE06, which hadn't been chosen beforehand, did better on the same five, with 0.37 eV in a value and 0.16 eV in a change. The barrier for electrons did worse than predicting no change, with a mean error of 1.2 eV on six junctions, whose values were derived from valence offsets and gaps, or from tunnelling fits that their authors call underestimates (Kim et al., 2017 and 2019; Cho et al., 2021). Alloys and the gaps are unchecked.", "properties": {"barrier for holes": {"bar": "missed, with too few cases, an error in a change of 0.43 eV, against a bar of 0.35 and 0.73 for predicting no change, and an error in a value of 0.58 eV, against a bar of 0.17", "least_change_taken_as_resolved": "0.75 eV"}}, "failed": {"barrier for electrons": "an error in a change of 0.83 eV, against a bar of 0.13 and 0.27 for predicting no change"}}, "warnings": "An alloy is one small ordered cell, the interfaces are undoped, and the atoms don't vibrate. Whether a layer could be grown, or would relax its strain, separate or take another structure, is untested. Each bulk layer keeps a centre of inversion, so a ferroelectric is calculated unpolarised. The superlattice's free planes can polarise. In five junctions with a titanate, barring their moves in the plane changed the r²SCAN line-up by up to 0.05 eV. Relaxed in the DFT code's r²SCAN, eleven alloys' lattice constants lay from 0.1% below to 0.8% above the interpolated ones, so an alloy's strains can be out by that much. Two B cations in equal amounts are in rock-salt order, whose gap may be far from a random alloy's. The layers share an AO plane at one interface and a BO₂ plane at the other, and the barriers are the mean of the two. Those planes leave no charge even where the cations' valences differ, so any electron gas is left out.", "definitions": "The barrier for electrons is the second layer's conduction edge less the first's, and that for holes is the first's valence edge less the second's. Of the four methods, the last is the result, and the only one that the check against measurements speaks of. The substrate only sets the lattice in the plane. Strain is positive under tension, against a lattice that in an alloy is interpolated linearly between calculated ones.", "barriers_from_the_first_layer_into_the_second_eV": {"r²SCAN": {"electrons": -1.072, "holes": -0.15}, "HSE06": {"electrons": -1.289, "holes": -0.163}, "dielectric-dependent hybrid": {"electrons": -1.331, "holes": -0.362}, "that hybrid with spin–orbit coupling": {"electrons": -1.359, "holes": -0.368}}, "calculated_alignment": "straddling (type I)", "layers": [{"material": "SrZr₀.₅Ti₀.₅O₃", "is_an_ordered_model_of_an_alloy": true, "strains_along_the_cell_vectors_in_the_plane_percent": [0.0, 0.0], "principal_strains_in_the_plane_percent": [-0.0, -0.0], "strain_along_the_growth_percent": 0.02, "mean_bonds_A": {"Zr–O": 2.086, "Ti–O": 1.967}, "mean_B_O_B_angles_degrees": {"in the plane": 163.5, "across the plane": 162.3}, "electronic_permittivity_r2scan": 4.84, "share_of_exact_exchange": 0.207, "orbitals_of_the_edges_r2scan": {"valence": {"O 2p": 0.992}, "conduction": {"O 2p": 0.026, "Zr 4d": 0.277, "Ti 3d": 0.695}}, "gap_eV": {"r²SCAN": 3.151, "HSE06": 4.26, "dielectric-dependent hybrid": 4.608, "that hybrid with spin–orbit coupling": 4.598}, "structure_before_relaxing_A": {"symbols": ["O", "O", "O", "O", "O", "O", "O", "O", "O", "O", "O", "O", "Zr", "Ti", "Ti", "Zr", "Sr", "Sr", "Sr", "Sr"], "cell": [[5.668, 0.0, 0.0], [0.0, 5.668, 0.0], [0.0, 0.0, 8.016]], "positions": [[1.2753, 1.5587, -0.200394], [4.1093, 1.2753, 0.200394], [1.5587, 4.3927, -0.200394], [4.3927, 4.1093, 0.200394], [0.283408, 0.0, 2.004], [2.550592, 2.834, 2.004], [1.2753, 1.5587, 4.208394], [4.1093, 1.2753, 3.807606], [1.5587, 4.3927, 4.208394], [4.3927, 4.1093, 3.807606], [-0.283408, 0.0, 6.012], [3.117408, 2.834, 6.012], [0.0, 0.0, 0.0], [2.834, 2.834, 0.0], [0.0, 0.0, 4.008], [2.834, 2.834, 4.008], [2.834, 0.0, 2.004], [0.0, 2.834, 2.004], [2.834, 0.0, 6.012], [0.0, 2.834, 6.012]]}, "structure_after_relaxing_A": {"symbols": ["O", "O", "O", "O", "O", "O", "O", "O", "O", "O", "O", "O", "Zr", "Ti", "Ti", "Zr", "Sr", "Sr", "Sr", "Sr"], "cell": [[5.668, 0.0, 0.0], [0.0, 5.668, 0.0], [-0.014312, 0.0, 8.017658]], "positions": [[1.32167, 1.584506, 7.789135], [4.079656, 1.329941, 0.228865], [1.574032, 4.338059, 7.788793], [4.332018, 4.083494, 0.228523], [0.305485, 0.039366, 2.064684], [2.521359, 2.873366, 1.944144], [1.2385, 1.504059, 4.237694], [4.162826, 1.249494, 3.780306], [1.490862, 4.418506, 4.237351], [4.415188, 4.163941, 3.779964], [5.348203, -0.039366, 5.952973], [3.132329, 2.794634, 6.073513], [-0.0, 0.0, -0.0], [2.834, 2.834, -0.0], [-0.007156, 0.0, 4.008829], [2.826844, 2.834, 4.008829], [2.85059, -0.089559, 2.001351], [-0.023746, 2.744441, 2.007478], [2.803098, 0.089559, 6.016307], [0.009434, 2.923559, 6.01018]]}}, {"material": "KNbO₃", "is_an_ordered_model_of_an_alloy": false, "strains_along_the_cell_vectors_in_the_plane_percent": [0.28, 0.28], "principal_strains_in_the_plane_percent": [0.28, 0.28], "strain_along_the_growth_percent": -0.11, "mean_bonds_A": {"Nb–O": 2.001}, "mean_B_O_B_angles_degrees": {"in the plane": 180.0, "across the plane": 180.0}, "electronic_permittivity_r2scan": 5.75, "share_of_exact_exchange": 0.174, "orbitals_of_the_edges_r2scan": {"valence": {"O 2p": 1.0}, "conduction": {"Nb 4d": 1.0}}, "gap_eV": {"r²SCAN": 1.929, "HSE06": 2.808, "dielectric-dependent hybrid": 2.915, "that hybrid with spin–orbit coupling": 2.871}, "structure_before_relaxing_A": {"symbols": ["O", "O", "O", "O", "O", "O", "O", "O", "O", "O", "O", "O", "Nb", "Nb", "Nb", "Nb", "K", "K", "K", "K"], "cell": [[5.668, 0.0, 0.0], [0.0, 5.668, 0.0], [0.0, 0.0, 7.978456]], "positions": [[1.2753, 1.5587, -0.19949], [4.1093, 1.2753, 0.19949], [1.5587, 4.3927, -0.19949], [4.3927, 4.1093, 0.19949], [0.28336, 0.0, 1.994614], [2.55064, 2.834, 1.994614], [1.2753, 1.5587, 4.188718], [4.1093, 1.2753, 3.789738], [1.5587, 4.3927, 4.188718], [4.3927, 4.1093, 3.789738], [-0.28336, 0.0, 5.983842], [3.11736, 2.834, 5.983842], [0.0, 0.0, 0.0], [2.834, 2.834, 0.0], [0.0, 0.0, 3.989228], [2.834, 2.834, 3.989228], [2.834, 0.0, 1.994614], [0.0, 2.834, 1.994614], [2.834, 0.0, 5.983842], [0.0, 2.834, 5.983842]]}, "structure_after_relaxing_A": {"symbols": ["O", "O", "O", "O", "O", "O", "O", "O", "O", "O", "O", "O", "Nb", "Nb", "Nb", "Nb", "K", "K", "K", "K"], "cell": [[5.668, 0.0, 0.0], [0.0, 5.668, 0.0], [0.0, 0.0, 7.983598]], "positions": [[1.416996, 1.417034, 7.983454], [4.250996, 1.416966, 0.000143], [1.417004, 4.251034, 7.983454], [4.251004, 4.250966, 0.000143], [-1.2e-05, 0.00014, 1.995899], [2.834012, 2.83414, 1.995899], [1.416996, 1.417034, 3.991942], [4.250996, 1.416966, 3.991655], [1.417004, 4.251034, 3.991942], [4.251004, 4.250966, 3.991655], [5.668012, -0.00014, 5.987698], [2.833988, 2.83386, 5.987698], [-0.0, -0.0, 0.0], [2.834, 2.834, 0.0], [-0.0, -0.0, 3.991799], [2.834, 2.834, 3.991799], [2.834076, 8.7e-05, 1.995899], [-7.6e-05, 2.834087, 1.995899], [2.833924, -8.7e-05, 5.987698], [7.6e-05, 2.833913, 5.987698]]}}], "superlattice": {"thicknesses_A": {"KNbO₃": 22.0, "SrZr₀.₅Ti₀.₅O₃": 26.1}, "atoms_held": [1, 3, 6, 8, 11, 14, 17, 20, 23, 26, 29, 31, 34, 36, 39, 42, 45, 48, 51, 53, 56, 59, 63, 66, 70, 73, 76, 79, 82, 85, 89, 92, 95, 98, 102, 105, 108, 111, 115, 118], "structure_before_relaxing_A": {"symbols": ["O", "O", "O", "O", "O", "O", "O", "O", "O", "O", "O", "O", "O", "O", "O", "O", "O", "O", "O", "O", "O", "O", "O", "O", "O", "O", "O", "O", "O", "O", "O", "O", "O", "Nb", "Nb", "Nb", "Nb", "Nb", "Nb", "Nb", "Nb", "Nb", "Nb", "Nb", "K", "K", "K", "K", "K", "K", "K", "K", "K", "K", "K", "O", "O", "O", "O", "O", "O", "O", "O", "O", "O", "O", "O", "O", "O", "O", "O", "O", "O", "O", "O", "O", "O", "O", "O", "O", "O", "O", "O", "O", "O", "O", "O", "O", "O", "O", "O", "O", "O", "O", "Zr", "Zr", "Zr", "Ti", "Ti", "Ti", "Ti", "Ti", "Ti", "Ti", "Zr", "Zr", "Zr", "Sr", "Sr", "Sr", "Sr", "Sr", "Sr", "Sr", "Sr", "Sr", "Sr", "Sr", "Sr", "Sr"], "cell": [[5.668, 0.0, 0.0], [0.0, 5.668, 0.0], [-0.046514, 0.0, 48.012283]], "positions": [[1.370482, 1.417034, 48.012139], [1.416996, 1.417034, 7.983454], [1.416996, 1.417034, 15.967052], [4.250996, 1.416966, 7.983741], [4.250996, 1.416966, 15.967339], [1.37049, 4.251034, 48.012139], [1.417004, 4.251034, 7.983454], [1.417004, 4.251034, 15.967052], [4.251004, 4.250966, 7.983741], [4.251004, 4.250966, 15.967339], [-1.2e-05, 0.00014, 1.995899], [-1.2e-05, 0.00014, 9.979497], [-1.2e-05, 0.00014, 17.963095], [2.834012, 2.83414, 1.995899], [2.834012, 2.83414, 9.979497], [2.834012, 2.83414, 17.963095], [1.416996, 1.417034, 3.991942], [1.416996, 1.417034, 11.97554], [1.416996, 1.417034, 19.959138], [4.250996, 1.416966, 3.991655], [4.250996, 1.416966, 11.975253], [4.250996, 1.416966, 19.958851], [1.417004, 4.251034, 3.991942], [1.417004, 4.251034, 11.97554], [1.417004, 4.251034, 19.959138], [4.251004, 4.250966, 3.991655], [4.251004, 4.250966, 11.975253], [4.251004, 4.250966, 19.958851], [1.2e-05, 5.66786, 5.987698], [1.2e-05, 5.66786, 13.971296], [2.833988, 2.83386, 5.987698], [2.833988, 2.83386, 13.971296], [2.833988, 2.83386, 21.954894], [0.0, 0.0, 0.0], [0.0, 0.0, 7.983598], [0.0, 0.0, 15.967196], [2.834, 2.834, 7.983598], [2.834, 2.834, 15.967196], [0.0, 0.0, 3.991799], [0.0, 0.0, 11.975397], [0.0, 0.0, 19.958995], [2.834, 2.834, 3.991799], [2.834, 2.834, 11.975397], [2.834, 2.834, 19.958995], [2.834076, 8.7e-05, 1.995899], [2.834076, 8.7e-05, 9.979497], [2.834076, 8.7e-05, 17.963095], [-7.6e-05, 2.834087, 1.995899], [-7.6e-05, 2.834087, 9.979497], [-7.6e-05, 2.834087, 17.963095], [2.833924, 5.667913, 5.987698], [2.833924, 5.667913, 13.971296], [7.6e-05, 2.833913, 5.987698], [7.6e-05, 2.833913, 13.971296], [7.6e-05, 2.833913, 21.954894], [1.332404, 1.584506, 23.730786], [1.318092, 1.584506, 31.748444], [1.30378, 1.584506, 39.766102], [4.076078, 1.329941, 24.188174], [4.061766, 1.329941, 32.205832], [4.047454, 1.329941, 40.22349], [4.079656, 1.329941, 0.228865], [1.584766, 4.338059, 23.730444], [1.570454, 4.338059, 31.748102], [1.556142, 4.338059, 39.76576], [4.32844, 4.083494, 24.187832], [4.314128, 4.083494, 32.20549], [4.299816, 4.083494, 40.223148], [4.332018, 4.083494, 0.228523], [0.301907, 0.039366, 26.023993], [0.287595, 0.039366, 34.041651], [0.273283, 0.039366, 42.059309], [2.517781, 2.873366, 25.903453], [2.503469, 2.873366, 33.921111], [2.489157, 2.873366, 41.938769], [1.234922, 1.504059, 28.197003], [1.22061, 1.504059, 36.214661], [1.206298, 1.504059, 44.232319], [4.159248, 1.249494, 27.739615], [4.144936, 1.249494, 35.757273], [4.130624, 1.249494, 43.774931], [1.487284, 4.418506, 28.19666], [1.472972, 4.418506, 36.214318], [1.45866, 4.418506, 44.231976], [4.41161, 4.163941, 27.739273], [4.397298, 4.163941, 35.756931], [4.382986, 4.163941, 43.774589], [5.358937, 5.628634, 21.894624], [5.344625, 5.628634, 29.912282], [5.330313, 5.628634, 37.92994], [5.316001, 5.628634, 45.947598], [3.128751, 2.794634, 30.032822], [3.114439, 2.794634, 38.05048], [3.100127, 2.794634, 46.068138], [-0.003578, 0.0, 23.959309], [-0.01789, 0.0, 31.976967], [-0.032202, 0.0, 39.994625], [2.830422, 2.834, 23.959309], [2.81611, 2.834, 31.976967], [2.801798, 2.834, 39.994625], [2.834, 2.834, 0.0], [-0.010734, 0.0, 27.968138], [-0.025046, 0.0, 35.985796], [-0.039358, 0.0, 44.003454], [2.823266, 2.834, 27.968138], [2.808954, 2.834, 35.985796], [2.794642, 2.834, 44.003454], [2.847012, 5.578441, 25.96066], [2.8327, 5.578441, 33.978318], [2.818388, 5.578441, 41.995976], [5.640676, 2.744441, 25.966787], [5.626364, 2.744441, 33.984445], [5.612052, 2.744441, 42.002103], [2.813832, 0.089559, 21.957958], [2.79952, 0.089559, 29.975616], [2.785208, 0.089559, 37.993274], [2.770896, 0.089559, 46.010932], [0.005856, 2.923559, 29.969489], [-0.008456, 2.923559, 37.987147], [-0.022768, 2.923559, 46.004805]]}, "structure_after_relaxing_A": {"symbols": ["O", "O", "O", "O", "O", "O", "O", "O", "O", "O", "O", "O", "O", "O", "O", "O", "O", "O", "O", "O", "O", "O", "O", "O", "O", "O", "O", "O", "O", "O", "O", "O", "O", "Nb", "Nb", "Nb", "Nb", "Nb", "Nb", "Nb", "Nb", "Nb", "Nb", "Nb", "K", "K", "K", "K", "K", "K", "K", "K", "K", "K", "K", "O", "O", "O", "O", "O", "O", "O", "O", "O", "O", "O", "O", "O", "O", "O", "O", "O", "O", "O", "O", "O", "O", "O", "O", "O", "O", "O", "O", "O", "O", "O", "O", "O", "O", "O", "O", "O", "O", "O", "Zr", "Zr", "Zr", "Ti", "Ti", "Ti", "Ti", "Ti", "Ti", "Ti", "Zr", "Zr", "Zr", "Sr", "Sr", "Sr", "Sr", "Sr", "Sr", "Sr", "Sr", "Sr", "Sr", "Sr", "Sr", "Sr"], "cell": [[5.668, 0.0, 0.0], [0.0, 5.668, 0.0], [-0.046514, 0.0, 48.012283]], "positions": [[1.3627, 1.382964, 47.855342], [1.416996, 1.417034, 7.983454], [1.377396, 1.4087, 15.959321], [4.250996, 1.416966, 7.983741], [4.217849, 1.417795, 15.976633], [1.393764, 4.220228, 47.85756], [1.417004, 4.251034, 7.983454], [1.377355, 4.255656, 15.959008], [4.251004, 4.250966, 7.983741], [4.217903, 4.246522, 15.977198], [0.030931, -0.010196, 1.971602], [-1.2e-05, 0.00014, 9.979497], [-0.001793, -0.003231, 17.967385], [2.787813, 2.836551, 1.986817], [2.834012, 2.83414, 9.979497], [2.772909, 2.830238, 17.951082], [1.378427, 1.417254, 3.990603], [1.416996, 1.417034, 11.97554], [1.413899, 1.38377, 20.040093], [4.22269, 1.426983, 3.964281], [4.250996, 1.416966, 11.975253], [4.206967, 1.398059, 19.921167], [1.38151, 4.265739, 3.996278], [1.417004, 4.251034, 11.97554], [1.41065, 4.270524, 20.037678], [4.21864, 4.258911, 3.967358], [4.251004, 4.250966, 11.975253], [4.203313, 4.263586, 19.921155], [-0.018971, 5.671401, 5.981956], [1.2e-05, 5.66786, 13.971296], [2.82756, 2.835617, 5.987554], [2.833988, 2.83386, 13.971296], [2.932495, 2.826585, 21.917064], [-0.003764, 0.116709, 0.022495], [-0.0, 0.0, 7.983598], [0.12836, -0.002462, 15.947885], [2.834, 2.834, 7.983598], [2.961706, 2.831527, 15.985959], [0.133165, 0.009697, 4.009708], [0.0, 0.0, 11.975397], [0.110142, -0.004055, 19.935164], [2.966257, 2.845505, 3.947409], [2.834, 2.834, 11.975397], [2.962157, 2.830933, 19.995219], [2.866132, 0.041122, 1.975891], [2.834076, 8.7e-05, 9.979497], [2.888247, -0.002747, 17.941191], [0.042049, 2.872951, 1.972617], [-7.6e-05, 2.834087, 9.979497], [0.059233, 2.831027, 17.961277], [2.867183, 5.672538, 5.993396], [2.833924, 5.667913, 13.971296], [0.028262, 2.837946, 5.994336], [7.6e-05, 2.833913, 13.971296], [0.03928, 2.826889, 22.006548], [1.507504, 1.43039, 23.84238], [1.318092, 1.584506, 31.748444], [1.293172, 1.590113, 39.786382], [4.194619, 1.4202, 24.136317], [4.061766, 1.329941, 32.205832], [4.034637, 1.31437, 40.219039], [4.270746, 1.400545, -0.012506], [1.556201, 4.268411, 23.834748], [1.570454, 4.338059, 31.748102], [1.563236, 4.343612, 39.787029], [4.243503, 4.179774, 24.15338], [4.314128, 4.083494, 32.20549], [4.310836, 4.068574, 40.220241], [4.234558, 4.227902, -0.012279], [0.267123, 0.027782, 26.034146], [0.287595, 0.039366, 34.041651], [0.225549, 0.03433, 42.078864], [2.563949, 2.843712, 25.91284], [2.503469, 2.873366, 33.921111], [2.523818, 2.86803, 41.954207], [1.22614, 1.516307, 28.188567], [1.22061, 1.504059, 36.214661], [1.131144, 1.564534, 44.195909], [4.146473, 1.233762, 27.759764], [4.144936, 1.249494, 35.757273], [4.073159, 1.189126, 43.873232], [1.506384, 4.43096, 28.186953], [1.472972, 4.418506, 36.214318], [1.520081, 4.48314, 44.192006], [4.433932, 4.142221, 27.756355], [4.397298, 4.163941, 35.756931], [4.430517, 4.11374, 43.868952], [5.478575, 5.660211, 21.876705], [5.350743, 5.625185, 29.9157], [5.330313, 5.628634, 37.92994], [5.456654, 5.609225, 46.016776], [3.128182, 2.79257, 30.037632], [3.114439, 2.794634, 38.05048], [2.953937, 2.78755, 46.091254], [0.019714, -0.023476, 23.973785], [-0.01789, 0.0, 31.976967], [-0.03524, -0.003057, 39.997558], [2.811007, 2.81465, 24.006421], [2.81611, 2.834, 31.976967], [2.808382, 2.829605, 40.001826], [2.858184, 2.99004, 0.026792], [-0.017127, 0.010897, 27.971258], [-0.025046, 0.0, 35.985796], [-0.01439, -0.008579, 44.02268], [2.829035, 2.846063, 27.982907], [2.808954, 2.834, 35.985796], [2.786562, 2.82111, 44.029753], [2.840563, 5.619563, 25.933127], [2.8327, 5.578441, 33.978318], [2.817054, 5.566571, 42.019885], [5.640974, 2.77059, 25.941699], [5.626364, 2.744441, 33.984445], [5.617317, 2.737691, 42.026268], [2.885022, 2.6e-05, 22.026735], [2.799513, 0.096508, 29.973731], [2.785208, 0.089559, 37.993274], [2.80406, 0.075923, 46.070142], [0.00802, 2.930566, 29.965892], [-0.008456, 2.923559, 37.987147], [-0.047175, 2.925713, 46.070376]]}}, "run_times": ["r²SCAN relaxation of a strained layer in the DFT code, 4 runs (20 atoms): 30 to 114 s each on 16 vCPUs (AMD EPYC, Intel Xeon).", "r²SCAN bands and permittivity of a strained layer in the DFT code, 2 runs (20 atoms): 72 to 75 s each on 16 vCPUs (AMD EPYC, Intel Xeon).", "r²SCAN, HSE06, dielectric-dependent hybrid and spin–orbit levels of a strained layer in the DFT code, 2 runs (20 atoms): 119 to 196 s each on 16 vCPUs (AMD EPYC, Intel Xeon).", "r²SCAN relaxation of the superlattice (120 atoms): 278 s on 16 vCPUs (Intel Xeon)."]}